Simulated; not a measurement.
{"formula": "C18H18Br2N2", "space_group": "P2_1/c", "property": "point defect", "of": {"defect": "N vacancy"}, "method": {"name": "HSE06 supercell at one k-point, with the atoms held where r²SCAN+rVV10 left them after a search in PBEsol, and corrected for its size", "program": "VASP 6.6.1, with our DFT code for the band gap and the permittivities, and pydefect 0.10.1 for the correction", "known_error": "Seven anion vacancies' levels were 0.5 eV from measured ones on average."}, "notes": ["Charges from +3 to −1 were calculated, in a supercell of 160 atoms whose images lie 12.4 Å apart. There, at one mean-value k-point, away from Γ, VASP relaxed 14 defect structures with PBEsol, and then, with r²SCAN+rVV10, the best at each charge that the defect held. A relaxation stops, often at its first step in the second functional, once it is predicted to gain under 4 meV more in the first or 8 meV in the second, and that gain is counted. One that runs out of steps may have up to 50 meV left. The size correction (after Kumagai and Oba) uses a static permittivity taken as 2.7 to 4.0 by axis. In our DFT code's perturbation theory with r²SCAN a polar vibration is too near zero in frequency to fix the permittivity, and that vibration is taken as real and very soft.", "Only the nearest neighbours are listed, so longer bonds may be left out.", "The remaining notes are on the crystal's structure and ground state.", "In a crystal of molecules, the gap in r²SCAN+rVV10 was typically 35 to 45% narrower than by G₀W₀ in our tests."], "caution": "Some of these results are doubtful; see the notes after them.", "values": {"host_band_gap_eV": 4.16, "stable_charges": [1, 0], "transition_levels": [{"charges": "+1/0", "above_valence_band_eV": 1.06, "below_conduction_band_eV": 3.09}]}, "structure": {"cell": {"a": 11.136, "b": 9.302, "c": 8.221, "beta": 98.41}, "sites": [["C", "4e", 0.0049, 0.1863, 0.4483], ["C", "4e", 0.0099, 0.0305, 0.2155], ["C", "4e", 0.0559, 0.6169, 0.1899], ["C", "4e", 0.1301, 0.1745, 0.4892], ["C", "4e", 0.1346, 0.0169, 0.2541], ["C", "4e", 0.1866, 0.638, 0.2363], ["C", "4e", 0.193, 0.0906, 0.3905], ["C", "4e", 0.3699, 0.6312, 0.4157], ["C", "4e", 0.433, 0.0105, 0.9675], ["H", "4e", 0.039, 0.0264, 0.8885], ["H", "4e", 0.0463, 0.7514, 0.9766], ["H", "4e", 0.1853, 0.5474, 0.6776], ["H", "4e", 0.1775, 0.2293, 0.596], ["H", "4e", 0.2353, 0.6827, 0.1406], ["H", "4e", 0.3879, 0.7073, 0.5184], ["H", "4e", 0.3868, 0.0607, 0.0617], ["H", "4e", 0.4076, 0.6782, 0.311], ["H", "4e", 0.4224, 0.0838, 0.862], ["N", "4e", 0.2401, 0.6097, 0.3803], ["Br", "4e", 0.3646, 0.0757, 0.4434]], "relaxed_in": "r²SCAN+rVV10", "starting_structure": "a measured one from the Crystallography Open Database"}, "ground_state": {"method": "r²SCAN+rVV10", "program": "our DFT code", "energy_above_hull_meV_per_atom": 255, "magnetic_order": "none"}, "notes_on_the_results": {"notes": ["VASP then ran HSE06 on three of the defect's structures and on the perfect cell, with the atoms held. Those are the states that were stable in r²SCAN or might become so, and the hybrid hasn't tested any other charge. The valence-band top is the perfect cell's highest level, moved by r²SCAN's step from its k-point to the true top, and the gap of 4.2 eV is HSE06's by our DFT code.", "As the Fermi level rises through the gap, the defect's charge goes from +1 to 0. (+1/0) lies 1.06 eV above the valence-band top and 3.09 eV below the conduction-band bottom. No negative state was found to be stable in the gap (though the crossing (0/−1) lies only 0.02 eV inside the conduction band).", "Counting from the valence-band top, the study from r²SCAN+rVV10's energies, in the same gap, has (+1/0) at 1.01 eV; (0/−1) at 4.06 eV.", "At a charge of +1, one H atom nearby moves 1.2 Å towards the site, and then has 1 C at 1.08 Å, while 5 other H atoms move 0.6 to 1.1 Å, and two C have formed a bond of 1.47 Å. At a charge of 0, with one unpaired electron and 35% of the atoms' spin on one C, one H atom nearby moves 1.5 Å towards the site, and then has 1 C at 1.10 Å, while 6 other H atoms move 0.8 to 1.2 Å, and two C have formed a bond of 1.49 Å.", "At a charge of −1, HSE06 leaves a force of 0.7 eV/Å, net of any in the perfect cell, on an atom of a localised state that misses being stable by 0.02 eV, so that state might gain up to some tenths of an eV by relaxing.", "HSE06 often makes so wide a gap too narrow, by a few tenths of an eV or, in the widest, by over 2 eV, so levels may lie further from one edge or both than is given, and one just inside the true gap may be missed."]}, "run_times": {"this_property": ["Our DFT code, r²SCAN single point, 2 runs (80 atoms): 9 s (12 k-points) and 15 s (54 k-points) on 16 vCPUs.", "Our DFT code, r²SCAN single point with band energies, 3 runs (80 atoms): from 21 s (12 k-points, bands at 20 k-points) to 30 s (12 k-points, bands at 51 k-points) on 16 vCPUs (Intel Xeon), summing to 74 s.", "Our DFT code, HSE06 single point with band energies (80 atoms, 8 k-points, bands at 1 k-point): 1.9 min on 32 vCPUs (Intel Xeon).", "Our DFT code, r²SCAN DFPT Γ-point phonons, permittivity and Born charges with their ground state (80 atoms, 12 k-points, further k-points of its own for the field's response): 5.4 min on 16 vCPUs (Intel Xeon).", "pydefect, finite-size charge corrections, 16 runs: 2 to 3 s each on 4 vCPUs (AMD EPYC), summing to 33 s.", "Its runs, timed or not, include those on the perfect crystal, and the semilocal search for the defect's structures."]}}